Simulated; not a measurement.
{"formula": "Rb2SrMnBr6", "space_group": "Fm-3m", "property": "orbital make-up of the electronic states", "method": {"name": "r²SCAN+U+rVV10 (U = 1.7 eV on Mn), with Löwdin's projections of the states", "program": "our DFT code", "known_error": "In our tests on eleven compounds of Cr to Ni, VASP's U, which acts on other orbitals than our DFT code's, gave the d states 1 to 9 points more of the valence edge, in one made the lowest empty state another band's, and moved the d states' centre up by up to 0.4 eV and the anion's p down by up to 0.6 in the five where those were compared, while another choice of orbitals often changes a share by 10 to 60% of itself."}, "notes": ["Our DFT code projects the states on free atoms' orbitals, made orthogonal by Löwdin's method, and our own script averages over energy, so counts and shares are approximate.", "A shell's centre is the mean energy of the middle 80% of its filled states, over all its element's atoms, and its marks are the means around their 10% and 90% points. Its count includes its share of the bonds, so a formally empty shell has one too.", "Energies are from the valence-band top, and states are counted down to −12 eV, or −17 for Rb 4p and Br 4p. A shell may have gaps between its marks, so its centre is a mean and needn't be a level. Weight in a distant band can pull a mark far out, and the centre too.", "The U lowers the filled states of the shell that it acts on and raises the empty ones, so these figures depend on its size.", "The shares of the highest filled and the lowest empty state are means over any states that are degenerate with them. Those within 0.3 eV can differ, since a flatter band nearby can outweigh that state.", "The rest of the states lies in shells that aren't named, such as most elements' outer s, or in no orbital, as between the atoms. At the lowest empty state it is so large that the named shells are a poor description. Most metals' empty p shells aren't projected on, so their neighbours' counts and shares take in part of that weight.", "The empty d shell of Sr is projected on for the shares, and not for the counts.", "The d shell of Sr is wide enough to take in part of the neighbours' states, so its weight in the filled states can be too high.", "These states are calculated without spin–orbit coupling, which would split Br 4p and Rb 4p.", "The remaining notes are on the crystal's structure and ground state.", "In our tests on five chlorides and bromides, the gap in r²SCAN with a U was up to 1.5 eV too narrow.", "r²SCAN+U+rVV10 can choose the wrong magnetic order, or give one to a crystal that really has none."], "structure": {"cell": {"a": 11.193}, "sites": [["Rb", "8c", 0.25, 0.25, 0.25], ["Sr", "4a", 0, 0, 0], ["Mn", "4b", 0.5, 0.5, 0.5], ["Br", "24e", 0.2627, 0, 0]], "relaxed_in": "r²SCAN+U+rVV10 (U = 1.7 eV on Mn)", "starting_structure": "a calculated one from the Alexandria database"}, "values": {"filled_shells": {"Rb 4p": {"electrons_per_atom": 6.0, "centre_eV": -9.81, "lower_mark_eV": -9.8, "upper_mark_eV": -9.8}, "Mn 3d": {"electrons_per_atom": 5.2, "centre_eV": -2.85, "lower_mark_eV": -3.7, "upper_mark_eV": -0.6}, "Br 4p": {"electrons_per_atom": 5.7, "centre_eV": -1.41, "lower_mark_eV": -2.9, "upper_mark_eV": -0.5}}, "shares_within_0.3_eV_of_the_valence_band_top_percent": {"Br 4p": 74, "Mn 3d": 21, "Sr 4d": 2, "the rest": 3}, "shares_within_0.3_eV_of_the_conduction_band_bottom_percent": {"Mn 3d": 83, "Sr 4d": 6, "Br 4p": 2, "the rest": 9}, "shares_of_the_highest_filled_state_percent": {"Br 4p": 71, "Mn 3d": 24, "Sr 4d": 3, "the rest": 2}, "shares_of_the_lowest_empty_state_percent": {"Mn 3d": 1, "Br 4p": 1, "the rest": 98}}, "ground_state": {"method": "r²SCAN+U+rVV10", "program": "our DFT code", "energy_above_hull_meV_per_atom": 59, "magnetic_order": "antiferromagnetic"}, "notes_on_the_results": {"notes": ["The highest energy at which Rb 4p holds most of the states is −9.74 eV, and the next band begins 5.80 eV above that.", "The remaining notes are on the crystal's structure and ground state.", "The spins lie 7.9 Å or more apart and hardly couple, so they would be paramagnetic at all but the lowest temperatures."]}, "run_times": {"this_property": ["Our DFT code, r²SCAN+U+rVV10 single point with density of states, 2 runs (20 atoms, 4×4×4 k-mesh, 9×9×9 k-mesh for the density of states, spin-polarised): 1.9 to 2.3 min each on 16 vCPUs (Intel Xeon).", "Of these, the runs added for the analysis of the shells (methods run: r²SCAN+U+rVV10) used 37 vCPU-minutes.", "Of these, the runs added for the analysis of the band edges (methods run: r²SCAN+U+rVV10) used 31 vCPU-minutes.", "A calculation may also rest on runs that weren't added for it."]}}